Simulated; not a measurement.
{"formula": "Ru2Rh", "space_group": "Cm", "property": "electric field gradients and quadrupole couplings", "method": {"name": "r²SCAN", "program": "dft", "known_error": "In our tests on 74 crystals, 83 quadrupole couplings of various elements lay typically 10% from the measured ones, and within 25% four times in five, though small ones can be far off."}, "notes": ["The gradients are for atoms at rest. Vzz is the tensor's principal value of largest size. A coupling is the size of eQVzz/h, for the isotope's tabulated quadrupole moment Q (Stone, IAEA, INDC(NDS)-0833, 2021). A site's number counts its element's sites in the structure's order."], "caution": "Some of these results are doubtful; see the notes after them.", "structure": {"cell": {"a": 9.767, "b": 2.702, "c": 6.347, "beta": 103.79}, "sites": [["Ru", "2a", 0, 0, 0], ["Ru", "2a", 0.0557, 0, 0.6129], ["Ru", "2a", 0.3346, 0, 0.6666], ["Ru", "2a", 0.6651, 0, 0.3363], ["Rh", "2a", 0.39, 0, 0.2812], ["Rh", "2a", 0.7208, 0, 0.9421]], "relaxed_in": "r²SCAN", "starting_structure": "a calculated one from the Alexandria database"}, "values": {"sites": {"Ru1": {"Vzz_1e21_V_per_m2": 2.02, "asymmetry": 0.31, "Vzz_axis": "at 33° to its shortest bond (to Rh)", "isotope": "101Ru", "quadrupole_coupling_size_MHz": 22.5, "highest_NQR_line_MHz": 6.61}, "Ru2": {"Vzz_1e21_V_per_m2": 1.85, "asymmetry": 0.99, "isotope": "101Ru", "quadrupole_coupling_size_MHz": 20.6, "highest_NQR_line_MHz": 5.46}, "Ru3": {"Vzz_1e21_V_per_m2": 0.9, "asymmetry": 0.2, "Vzz_axis": "at 13° to its shortest bond (to Rh)", "isotope": "101Ru", "quadrupole_coupling_size_MHz": 10.1, "highest_NQR_line_MHz": 2.99}, "Ru4": {"Vzz_1e21_V_per_m2": 1.3, "asymmetry": 0.94, "Vzz_axis": "at 26° to its shortest bond (to Rh)", "isotope": "101Ru", "quadrupole_coupling_size_MHz": 14.4, "highest_NQR_line_MHz": 3.86}, "Rh1": {"Vzz_1e21_V_per_m2": 0.21, "asymmetry": 0.07}, "Rh2": {"Vzz_1e21_V_per_m2": -0.9, "asymmetry": 0.66}}}, "ground_state": {"method": "r²SCAN", "program": "dft", "energy_above_hull_meV_per_atom": 20, "magnetic_order": "none"}, "notes_on_the_results": {"notes": ["At Ru3, a coarser mesh of k-points changes the gradient by 9%.", "By Löwdin's projections, Ru1's d orbitals hold 7.19 electrons, and dxy + dx²−y² − (dxz + dyz)/2 − dz² is +0.07, with z along the axis of Vzz; Ru2's d orbitals hold 7.17 electrons, and dxy + dx²−y² − (dxz + dyz)/2 − dz² is +0.01, with z along the axis of Vzz; Ru4's d orbitals hold 7.18 electrons, and dxy + dx²−y² − (dxz + dyz)/2 − dz² is +0.05, with z along the axis of Vzz. These counts move charge from anions to cations, so they compare only between sites with like neighbours, and to about 0.03 electron. A positive imbalance makes Vzz more positive, but uneven p orbitals, which aren't counted, often outweigh it.", "At Rh1 and Rh2, a coarser mesh of k-points may change the gradient by up to a quarter, or by 0.04 × 10²¹ V/m² where it is small.", "Where the asymmetry is near 1, Vzz's sign and axis say little.", "The remaining notes are on the crystal's structure and ground state.", "The crystal lies 20 meV per atom above another structure of this formula, one from Alexandria in space group Cmcm."]}, "run_times": {"this_property": ["r²SCAN single point with electric field gradients, 2 runs (6 atoms): 52 s (2,450 k-points) and 2.0 min (5,400 k-points) on 16 vCPUs (Intel Xeon).", "r²SCAN single point (6 atoms, 1,152 k-points): 60 s on 4 vCPUs (Intel Xeon).", "Together these used 50 vCPU-minutes."]}}